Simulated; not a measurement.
{"formula": "C8H15B9O2Ru", "space_group": "P2_1", "property": "electric field gradients and quadrupole couplings", "method": {"name": "r²SCAN+rVV10", "program": "dft", "known_error": "In our tests on 74 crystals, 83 quadrupole couplings of various elements lay typically 10% from the measured ones, and within 25% four times in five, though small ones can be far off."}, "notes": ["The gradients are for atoms at rest. Vzz is the tensor's principal value of largest size. A coupling is the size of eQVzz/h, for the isotope's tabulated quadrupole moment Q (Stone, IAEA, INDC(NDS)-0833, 2021). A site's number counts its element's sites in the structure's order.", "Our tests had no ²H. Where water or a CH₃, NH₃ or NH₄ group turns, a measured coupling is an average, and can be far smaller.", "The remaining notes are on the crystal's structure and ground state.", "In a crystal of molecules, the gap in r²SCAN+rVV10 was typically 35 to 45% narrower than by G₀W₀ in our tests."], "caution": "Some of these results are doubtful; see the notes after them.", "values": {"sites": {"Ru": {"Vzz_1e21_V_per_m2": -8.75, "asymmetry": 0.68, "isotope": "101Ru", "quadrupole_coupling_size_MHz": 97.4, "highest_NQR_line_MHz": 27.2}, "H1": {"Vzz_1e21_V_per_m2": 2.67, "asymmetry": 0.03, "isotope": "2H", "quadrupole_coupling_size_MHz": 0.184, "highest_NQR_line_MHz": 0.139}, "H2": {"Vzz_1e21_V_per_m2": 2.82, "asymmetry": 0.04, "isotope": "2H", "quadrupole_coupling_size_MHz": 0.195, "highest_NQR_line_MHz": 0.148}, "H3": {"Vzz_1e21_V_per_m2": 2.01, "asymmetry": 0.04, "isotope": "2H", "quadrupole_coupling_size_MHz": 0.139, "highest_NQR_line_MHz": 0.106}, "H4": {"Vzz_1e21_V_per_m2": 2.03, "asymmetry": 0.03, "isotope": "2H", "quadrupole_coupling_size_MHz": 0.14, "highest_NQR_line_MHz": 0.106}, "H5": {"Vzz_1e21_V_per_m2": 2.01, "asymmetry": 0.01, "isotope": "2H", "quadrupole_coupling_size_MHz": 0.139, "highest_NQR_line_MHz": 0.105}, "H6": {"Vzz_1e21_V_per_m2": 2.74, "asymmetry": 0.03, "isotope": "2H", "quadrupole_coupling_size_MHz": 0.19, "highest_NQR_line_MHz": 0.143}, "H7": {"Vzz_1e21_V_per_m2": 2.0, "asymmetry": 0.04, "isotope": "2H", "quadrupole_coupling_size_MHz": 0.138, "highest_NQR_line_MHz": 0.105}, "H8": {"Vzz_1e21_V_per_m2": 2.84, "asymmetry": 0.05, "isotope": "2H", "quadrupole_coupling_size_MHz": 0.196, "highest_NQR_line_MHz": 0.15}, "H9": {"Vzz_1e21_V_per_m2": 2.04, "asymmetry": 0.0, "isotope": "2H", "quadrupole_coupling_size_MHz": 0.141, "highest_NQR_line_MHz": 0.106}, "H10": {"Vzz_1e21_V_per_m2": 2.65, "asymmetry": 0.02, "isotope": "2H", "quadrupole_coupling_size_MHz": 0.183, "highest_NQR_line_MHz": 0.139}, "H11": {"Vzz_1e21_V_per_m2": 2.02, "asymmetry": 0.04, "isotope": "2H", "quadrupole_coupling_size_MHz": 0.139, "highest_NQR_line_MHz": 0.106}, "H12": {"Vzz_1e21_V_per_m2": 1.99, "asymmetry": 0.04, "isotope": "2H", "quadrupole_coupling_size_MHz": 0.137, "highest_NQR_line_MHz": 0.104}, "H13": {"Vzz_1e21_V_per_m2": 2.02, "asymmetry": 0.02, "isotope": "2H", "quadrupole_coupling_size_MHz": 0.14, "highest_NQR_line_MHz": 0.105}, "H14": {"Vzz_1e21_V_per_m2": 2.02, "asymmetry": 0.01, "isotope": "2H", "quadrupole_coupling_size_MHz": 0.139, "highest_NQR_line_MHz": 0.105}, "H15": {"Vzz_1e21_V_per_m2": 2.76, "asymmetry": 0.03, "isotope": "2H", "quadrupole_coupling_size_MHz": 0.191, "highest_NQR_line_MHz": 0.144}, "B1": {"Vzz_1e21_V_per_m2": -1.47, "asymmetry": 0.49, "Vzz_axis": "at 12° to the line to its nearest atom, an H", "isotope": "11B", "quadrupole_coupling_size_MHz": 1.44, "highest_NQR_line_MHz": 0.748}, "B2": {"Vzz_1e21_V_per_m2": -1.56, "asymmetry": 0.37, "Vzz_axis": "towards a neighbouring H", "isotope": "11B", "quadrupole_coupling_size_MHz": 1.53, "highest_NQR_line_MHz": 0.781}, "B3": {"Vzz_1e21_V_per_m2": -1.17, "asymmetry": 0.18, "Vzz_axis": "towards a neighbouring H", "isotope": "11B", "quadrupole_coupling_size_MHz": 1.15, "highest_NQR_line_MHz": 0.577}, "B4": {"Vzz_1e21_V_per_m2": -1.85, "asymmetry": 0.44, "Vzz_axis": "at 16° to the line to its nearest atom, an H", "isotope": "11B", "quadrupole_coupling_size_MHz": 1.81, "highest_NQR_line_MHz": 0.935}, "B5": {"Vzz_1e21_V_per_m2": -1.19, "asymmetry": 0.14, "Vzz_axis": "towards a neighbouring H", "isotope": "11B", "quadrupole_coupling_size_MHz": 1.17, "highest_NQR_line_MHz": 0.585}, "B6": {"Vzz_1e21_V_per_m2": -1.24, "asymmetry": 0.16, "Vzz_axis": "towards a neighbouring H", "isotope": "11B", "quadrupole_coupling_size_MHz": 1.22, "highest_NQR_line_MHz": 0.611}, "B7": {"Vzz_1e21_V_per_m2": -1.14, "asymmetry": 0.23, "Vzz_axis": "towards a neighbouring H", "isotope": "11B", "quadrupole_coupling_size_MHz": 1.12, "highest_NQR_line_MHz": 0.563}, "B8": {"Vzz_1e21_V_per_m2": -1.49, "asymmetry": 0.48, "Vzz_axis": "at 12° to the line to its nearest atom, an H", "isotope": "11B", "quadrupole_coupling_size_MHz": 1.46, "highest_NQR_line_MHz": 0.756}, "B9": {"Vzz_1e21_V_per_m2": -1.47, "asymmetry": 0.37, "Vzz_axis": "at 13° to the line to its nearest atom, an H", "isotope": "11B", "quadrupole_coupling_size_MHz": 1.45, "highest_NQR_line_MHz": 0.739}, "C1": {"Vzz_1e21_V_per_m2": -1.49, "asymmetry": 0.92}, "C2": {"Vzz_1e21_V_per_m2": -6.36, "asymmetry": 0.09}, "C3": {"Vzz_1e21_V_per_m2": 3.61, "asymmetry": 0.29}, "C4": {"Vzz_1e21_V_per_m2": 1.85, "asymmetry": 0.95}, "C5": {"Vzz_1e21_V_per_m2": 3.5, "asymmetry": 0.33}, "C6": {"Vzz_1e21_V_per_m2": 1.83, "asymmetry": 0.95}, "C7": {"Vzz_1e21_V_per_m2": -1.41, "asymmetry": 0.93}, "C8": {"Vzz_1e21_V_per_m2": -6.37, "asymmetry": 0.11}, "O1": {"Vzz_1e21_V_per_m2": -1.37, "asymmetry": 0.97, "isotope": "17O", "quadrupole_coupling_size_MHz": 0.848, "highest_NQR_line_MHz": 0.226}, "O2": {"Vzz_1e21_V_per_m2": -1.66, "asymmetry": 0.98, "isotope": "17O", "quadrupole_coupling_size_MHz": 1.03, "highest_NQR_line_MHz": 0.273}}}, "structure": {"cell": {"a": 7.035, "b": 10.89, "c": 8.454, "beta": 95.47}, "sites": [["Ru", "2a", 0.2352, -0.0017, 0.4551], ["H", "2a", 0.0325, 0.6846, 0.8602], ["H", "2a", 0.0332, 0.6964, 0.5186], ["H", "2a", 0.0751, 0.3394, 0.6754], ["H", "2a", 0.0817, 0.3902, 1.0024], ["H", "2a", 0.1537, 0.6663, 0.1386], ["H", "2a", 0.1682, 0.581, 0.7557], ["H", "2a", 0.193, 0.096, 0.9522], ["H", "2a", 0.31, 0.256, 0.5095], ["H", "2a", 0.3107, 0.8225, 0.8828], ["H", "2a", 0.3182, 0.2477, 0.1675], ["H", "2a", 0.3497, 0.7306, 0.4461], ["H", "2a", 0.3721, 0.4656, 0.6177], ["H", "2a", 0.4075, 0.5119, 0.9507], ["H", "2a", 0.4258, 0.2425, 0.8286], ["H", "2a", 0.5163, 0.2029, 0.2994], ["B", "2a", 0.0672, 0.8944, 0.0758], ["B", "2a", 0.0767, 0.8661, 0.2838], ["B", "2a", 0.2026, 0.7696, 0.1632], ["B", "2a", 0.2287, 0.0136, 0.0416], ["B", "2a", 0.2953, 0.8599, 0.013], ["B", "2a", 0.3152, 0.8126, 0.3542], ["B", "2a", 0.4478, 0.8137, 0.1825], ["B", "2a", 0.4629, 0.9654, 0.1065], ["B", "2a", 0.4774, 0.9382, 0.3149], ["C", "2a", 0.0248, 0.6165, 0.7647], ["C", "2a", 0.0561, 0.9634, 0.6012], ["C", "2a", 0.0601, 0.1691, 0.3929], ["C", "2a", 0.1064, 0.0096, 0.2066], ["C", "2a", 0.2511, 0.2028, 0.4083], ["C", "2a", 0.3371, 0.0508, 0.2246], ["C", "2a", 0.3651, 0.186, 0.266], ["C", "2a", 0.4258, 0.0061, 0.6282], ["O", "2a", 0.0546, 0.4419, 0.312], ["O", "2a", 0.4529, 0.5006, 0.2721]], "relaxed_in": "r²SCAN+rVV10", "starting_structure": "a measured one from the Crystallography Open Database"}, "ground_state": {"method": "r²SCAN+rVV10", "program": "dft", "energy_above_hull_meV_per_atom": 295, "magnetic_order": "none"}, "notes_on_the_results": {"notes": ["By Löwdin's projections, B2's p orbital along the axis of Vzz holds 0.98 electrons, and the two across it 0.73 each on average; B4's p orbital along the axis of Vzz holds 0.99 electrons, and the two across it 0.64 each on average; B8's p orbital along the axis of Vzz holds 0.98 electrons, and the two across it 0.67 each on average. These counts move charge from anions to cations, so they compare only between sites with like neighbours, and to about 0.03 electron. In our tests such counts followed large changes of a gradient, but not always those of about 10%.", "Where the asymmetry is near 1, Vzz's sign and axis say little.", "The remaining notes are on the crystal's structure and ground state.", "Its volume ends 6% smaller than in the measured structure from which it began. The calculation leaves out thermal and zero-point expansion."]}, "run_times": {"this_property": ["r²SCAN+rVV10 single point with electric field gradients (70 atoms, 72 k-points): 56 s on 16 vCPUs (Intel Xeon).", "r²SCAN+rVV10 single point (70 atoms, 72 k-points): 1.8 min on 16 vCPUs (Intel Xeon).", "Together these used 43 vCPU-minutes."]}}